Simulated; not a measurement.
{"material": "amorphous SiO₂/largely crystalline HfO₂ with an oxide layer of Zr, at 3.6×10¹⁴ cations/cm²", "family": "thinner and thicker dipole layers between amorphous silica and largely crystalline hafnia", "design": {"dopant": "Zr", "codopant": null, "share": 50, "cations": 4}, "added_cations_1e14_per_cm2": {"Zr": 3.63}, "method": "Learned potentials made this structure. NEP89 quenched the two films, and PET-MAD relaxed them, and then, with every mass set to 25 u, melted the middle of the stack at 5000 K, held it at 3200 K for 4.5 ps, cooled it to 1400 K in 9 ps and then to 100 K, and relaxed it. r²SCAN at 500 eV (PAW, Γ point, dipole correction) then relaxed it for up to 12 steps, towards 0.12 eV/Å. Atoms tagged 0 stayed where the potentials put them, and those tagged 2 moved as one body. The undoped stacks' and crystalline oxides' values were calculated beforehand in the DFT code, with the same PAW files. A threshold shift is the vacuum step of a blank, which is the same stack with a layer of HfO₂, less this stack's. The blank's layer has as many cations as this one. What HSE06 adds to the blank is taken from a blank with eight. No cell was tested for whether bonds still join the silica to the hafnia.", "check_against_measurements": "At this dose the method failed its check. With La, Al and Y, mean shifts from the blank were 0.165 V off, where predicting no shift gives 0.166, though the three came out in the measured order. From the stack with no layer, which wasn't the check's zero, they were 0.05 V off. The measured values were interpolated or scaled from other doses, and the other elements and quantities are unchecked at this one. No measured shift was compared for Zr.", "limits": "There is no silicon channel, gate metal or fixed charge, and the layer was put at the interface by hand. The potentials have no explicit long-range electrostatics. PET-MAD's energies favour large dipoles more than r²SCAN's do, so it probably exaggerates differences between layers. The slab's free faces can set its gap. The melt's height is fixed by an assumed volume for each oxide, which the added thickness mostly repeats.", "note": "This is one small glass. Its step scatters from glass to glass by 0.6 to 1.2 V, depending on the layer, so only the mean of many is a prediction. A state's shares are as the DFT code divides it among the atoms, and another division would give other shares.", "zero_of_the_shifts": "The blank only adds HfO₂ to HfO₂, which should shift nothing, yet its vacuum step lies 0.21 ± 0.05 V from that of the stack with no layer, for an unknown cause. So the zero of these shifts is unsure by about that much, and those from the blank were mostly more negative than the measured ones. This layer's mean shift is negative from the blank and positive from the stack with no layer, so the calculation doesn't show which way it moves a threshold.", "threshold_shift_of_all_cells_V": {"mean": -0.005, "standard_error": 0.066, "cells": 126, "mean_from_the_stack_with_no_layer": 0.207}, "r2SCAN": {"vacuum_step_hafnia_less_silica_eV": -1.738, "slab_gap_eV": 4.119, "highest_filled_state_shares": {"O": 0.96, "Si": 0.01, "Hf": 0.03, "Zr": 0.0}, "lowest_empty_state_shares": {"O": 0.4, "Si": 0.0, "Hf": 0.59, "Zr": 0.01}, "threshold_shift_V": 0.139, "largest_force_left_eV_per_angstrom": 0.058, "dopants": {"Zr": {"effective_coordination_number": 4.63, "oxygen_bond_angstrom": 2.034, "share_of_its_oxygens_on_Si": 0.65, "share_of_its_oxygens_on_Hf": 0.45}}, "Si_O_Si_bridges": 40, "oxygens_on_one_Si": 16, "O_O_bonds": 0}, "structure_from_the_learned_potentials": {"cell_angstrom": [10.5, 10.5, 28.0], "elements": "O O Si O O Si O Si Si O O O Si O O O O O O O O O O Si O O O O O Si Si O Si Si O O O O Si O O O O Si Si O Si Si Si O O Si Si O Si O O O Si O O O Si O Si O O Si O O O Si O O Hf O O O Hf O Hf O O O O O O Hf O O Hf O O O O O Hf O Hf O Hf O Hf O Hf Hf O Hf Hf Hf O Hf O O Hf O O Hf O Hf O Hf O O O O O O O O Hf Hf O Hf O O O O Hf O Hf O O O Zr Zr O Zr O O O O O Zr O O", "tags": "101110010000011110111100011001100101111000100010100000101101001000011010121221211211122112111121122211222212222121212122112212211112111222211212111111111111", "positions_angstrom": [[6.831, 7.11, 11.425], [4.267, 9.809, 9.01], [3.369, 0.65, 12.163], [6.163, 6.715, 16.533], [2.884, 10.086, 13.321], [1.011, 0.326, 6.962], [6.202, 9.382, 7.089], [7.751, 0.241, 12.284], [4.406, 6.244, 7.431], [1.91, 1.123, 5.861], [3.037, 5.492, 7.822], [6.726, 3.792, 5.401], [10.164, 8.204, 6.85], [0.989, 6.317, 10.273], [9.203, 0.835, 12.658], [4.876, 0.114, 12.086], [8.328, 3.626, 11.807], [7.624, 4.59, 7.82], [2.54, 8.586, 10.482], [0.301, 9.616, 13.947], [3.417, 2.142, 12.882], [2.62, 0.639, 10.716], [8.337, 10.475, 8.08], [10.288, 6.881, 9.391], [7.386, 8.302, 9.128], [1.997, 3.996, 9.603], [8.028, 9.442, 11.377], [5.408, 3.419, 7.683], [9.9, 5.67, 8.385], [2.982, 7.498, 11.63], [5.771, 6.922, 12.601], [10.489, 1.35, 7.668], [3.357, 1.663, 6.388], [1.912, 5.09, 10.802], [8.288, 2.269, 6.748], [5.844, 2.865, 13.949], [1.468, 4.399, 12.185], [4.533, 0.928, 15.009], [7.865, 8.05, 10.63], [9.252, 4.658, 5.898], [2.946, 2.609, 7.668], [0.332, 9.541, 6.236], [4.482, 7.896, 12.304], [2.288, 4.052, 7.997], [7.985, 3.82, 6.429], [8.599, 2.178, 9.384], [7.709, 2.695, 10.632], [4.647, 9.438, 7.468], [2.756, 9.952, 9.584], [0.233, 6.815, 6.214], [1.908, 10.267, 8.187], [6.268, 4.406, 8.672], [8.918, 1.454, 7.986], [4.84, 5.424, 6.065], [7.265, 6.919, 15.282], [10.433, 8.205, 8.464], [2.017, 7.407, 12.924], [6.495, 3.669, 10.074], [7.622, 9.087, 7.743], [9.21, 7.193, 10.543], [4.16, 0.255, 6.615], [5.475, 5.844, 8.64], [10.167, 0.587, 13.927], [4.175, 7.852, 7.221], [10.364, 5.351, 6.853], [8.543, 8.26, 6.69], [1.026, 4.237, 6.996], [4.344, 2.386, 14.24], [3.266, 6.003, 11.046], [4.233, 2.712, 5.471], [7.074, 1.398, 11.355], [5.255, 3.833, 6.086], [6.262, 7.616, 14.027], [6.779, 0.81, 22.538], [7.12, 2.718, 18.426], [6.782, 4.31, 22.548], [1.528, 0.808, 22.539], [9.317, 0.771, 15.271], [2.824, 9.55, 22.17], [10.057, 9.628, 17.459], [9.807, 7.653, 16.954], [9.55, 2.558, 20.779], [5.622, 0.809, 18.942], [3.299, 2.229, 17.491], [8.19, 4.394, 18.785], [9.221, 7.81, 22.591], [6.828, 6.056, 20.587], [7.148, 6.115, 18.415], [5.648, 4.472, 18.744], [6.824, 9.56, 20.581], [1.908, 6.107, 18.458], [0.726, 0.826, 18.888], [3.901, 8.532, 15.225], [0.588, 5.982, 16.972], [6.828, 2.566, 20.585], [3.253, 9.981, 17.511], [9.802, 4.338, 17.016], [1.576, 6.054, 20.587], [2.826, 2.554, 22.172], [6.78, 7.811, 22.54], [7.07, 9.532, 18.531], [2.92, 4.328, 18.738], [8.076, 9.556, 22.165], [4.296, 9.552, 20.779], [0.162, 0.808, 21.065], [8.077, 2.556, 22.169], [8.116, 0.799, 18.471], [8.076, 6.057, 22.172], [2.825, 6.052, 22.174], [0.161, 7.807, 21.066], [3.97, 7.804, 22.597], [4.7, 0.803, 17.119], [3.974, 4.302, 22.599], [6.939, 10.315, 13.604], [5.41, 7.804, 21.069], [0.408, 7.674, 18.938], [4.299, 6.054, 20.786], [9.664, 1.074, 17.132], [1.528, 7.804, 22.542], [0.165, 4.307, 21.069], [0.388, 4.271, 18.892], [1.484, 9.364, 18.338], [9.221, 0.804, 22.59], [9.548, 9.558, 20.773], [5.673, 7.817, 18.9], [3.969, 0.799, 22.592], [1.579, 2.564, 20.585], [8.468, 2.764, 16.907], [7.664, 5.533, 14.513], [5.744, 2.649, 16.92], [4.356, 7.968, 17.18], [5.415, 4.306, 21.073], [2.929, 7.83, 18.668], [1.678, 2.661, 18.553], [5.881, 9.581, 16.89], [4.301, 2.557, 20.785], [1.574, 9.555, 20.583], [9.224, 4.305, 22.592], [5.41, 0.804, 21.067], [8.534, 5.925, 16.883], [1.928, 8.668, 14.447], [1.532, 4.307, 22.547], [8.232, 7.901, 18.433], [9.549, 6.057, 20.783], [7.056, 4.206, 13.24], [1.426, 3.55, 13.992], [8.441, 8.0, 15.489], [5.093, 9.641, 13.851], [0.558, 2.554, 16.921], [5.538, 5.355, 12.732], [0.832, 1.717, 13.817], [1.31, 8.339, 16.356], [0.009, 4.286, 15.034], [4.251, 4.11, 17.234], [3.567, 6.037, 16.986], [3.421, 3.485, 15.054]]}, "structure_after_r2SCAN": {"cell_angstrom": [10.5, 10.5, 28.0], "elements": "O O Si O O Si O Si Si O O O Si O O O O O O O O O O Si O O O O O Si Si O Si Si O O O O Si O O O O Si Si O Si Si Si O O Si Si O Si O O O Si O O O Si O Si O O Si O O O Si O O Hf O O O Hf O Hf O O O O O O Hf O O Hf O O O O O Hf O Hf O Hf O Hf O Hf Hf O Hf Hf Hf O Hf O O Hf O O Hf O Hf O Hf O O O O O O O O Hf Hf O Hf O O O O Hf O Hf O O O Zr Zr O Zr O O O O O Zr O O", "tags": "101110010000011110111100011001100101111000100010100000101101001000011010121221211211122112111121122211222212222121212122112212211112111222211212111111111111", "positions_angstrom": [[6.838, 7.096, 11.39], [4.267, 9.809, 9.01], [3.354, 0.783, 12.053], [6.139, 6.911, 16.378], [2.85, 10.241, 13.214], [1.011, 0.326, 6.962], [6.202, 9.382, 7.089], [7.75, 0.301, 12.209], [4.406, 6.244, 7.431], [1.91, 1.123, 5.861], [3.037, 5.492, 7.822], [6.726, 3.792, 5.401], [10.164, 8.204, 6.85], [1.014, 6.346, 10.241], [9.217, 0.917, 12.481], [4.858, 0.225, 11.976], [8.356, 3.674, 11.752], [7.624, 4.59, 7.82], [2.478, 8.632, 10.43], [0.262, 9.719, 13.808], [3.426, 2.296, 12.713], [2.593, 0.717, 10.624], [8.337, 10.475, 8.08], [10.288, 6.881, 9.391], [7.386, 8.302, 9.128], [2.006, 3.995, 9.6], [8.008, 9.451, 11.366], [5.408, 3.419, 7.683], [9.9, 5.67, 8.385], [2.962, 7.543, 11.545], [5.712, 7.022, 12.522], [10.489, 1.35, 7.668], [3.357, 1.663, 6.388], [1.94, 5.125, 10.757], [8.288, 2.269, 6.748], [5.847, 3.021, 13.786], [1.474, 4.478, 12.146], [4.503, 1.119, 14.838], [7.874, 8.06, 10.625], [9.252, 4.658, 5.898], [2.946, 2.609, 7.668], [0.332, 9.541, 6.236], [4.457, 8.005, 12.162], [2.288, 4.052, 7.997], [7.985, 3.82, 6.429], [8.599, 2.178, 9.384], [7.711, 2.722, 10.612], [4.647, 9.438, 7.468], [2.753, 9.987, 9.558], [0.233, 6.815, 6.214], [1.908, 10.267, 8.187], [6.268, 4.406, 8.672], [8.918, 1.454, 7.986], [4.84, 5.424, 6.065], [7.232, 7.121, 15.126], [10.433, 8.205, 8.464], [2.012, 7.465, 12.847], [6.486, 3.701, 10.085], [7.622, 9.087, 7.743], [9.225, 7.205, 10.552], [4.16, 0.255, 6.615], [5.475, 5.844, 8.64], [10.164, 0.705, 13.766], [4.175, 7.852, 7.221], [10.364, 5.351, 6.853], [8.543, 8.26, 6.69], [1.026, 4.237, 6.996], [4.336, 2.571, 14.062], [3.285, 6.049, 10.976], [4.233, 2.712, 5.471], [7.038, 1.431, 11.286], [5.255, 3.833, 6.086], [6.213, 7.788, 13.902], [6.732, 1.04, 22.325], [7.086, 2.932, 18.221], [6.736, 4.54, 22.335], [1.481, 1.038, 22.326], [9.295, 0.959, 15.089], [2.777, 9.78, 21.957], [10.036, 9.856, 17.252], [9.782, 7.882, 16.762], [9.502, 2.788, 20.566], [5.592, 1.03, 18.737], [3.288, 2.448, 17.331], [8.142, 4.605, 18.6], [9.174, 8.04, 22.378], [6.78, 6.286, 20.374], [7.124, 6.339, 18.24], [5.606, 4.696, 18.554], [6.777, 9.79, 20.368], [1.87, 6.335, 18.24], [0.679, 1.066, 18.673], [3.871, 8.699, 15.072], [0.572, 6.189, 16.732], [6.782, 2.796, 20.372], [3.219, 10.203, 17.323], [9.761, 4.564, 16.808], [1.529, 6.284, 20.374], [2.779, 2.784, 21.96], [6.733, 8.041, 22.327], [7.035, 9.76, 18.323], [2.875, 4.559, 18.527], [8.029, 9.786, 21.952], [4.249, 9.782, 20.566], [0.115, 1.038, 20.852], [8.03, 2.786, 21.956], [8.087, 1.011, 18.255], [8.03, 6.287, 21.959], [2.778, 6.282, 21.961], [0.114, 8.037, 20.853], [3.922, 8.034, 22.384], [4.662, 1.018, 16.925], [3.927, 4.532, 22.386], [6.943, 10.448, 13.552], [5.363, 8.034, 20.856], [0.371, 7.889, 18.723], [4.252, 6.284, 20.573], [9.652, 1.302, 16.936], [1.481, 8.034, 22.329], [0.118, 4.537, 20.856], [0.346, 4.493, 18.678], [1.452, 9.596, 18.141], [9.174, 1.034, 22.377], [9.501, 9.788, 20.56], [5.638, 8.048, 18.706], [3.922, 1.029, 22.379], [1.532, 2.794, 20.372], [8.454, 2.979, 16.72], [7.631, 5.725, 14.38], [5.717, 2.869, 16.717], [4.317, 8.179, 17.016], [5.368, 4.536, 20.86], [2.892, 8.053, 18.49], [1.645, 2.894, 18.344], [5.845, 9.796, 16.683], [4.254, 2.786, 20.572], [1.528, 9.785, 20.37], [9.177, 4.535, 22.38], [5.363, 1.034, 20.854], [8.52, 6.158, 16.729], [1.912, 8.804, 14.292], [1.485, 4.537, 22.334], [8.199, 8.139, 18.245], [9.502, 6.287, 20.57], [7.053, 4.376, 13.107], [1.367, 3.67, 13.939], [8.398, 8.215, 15.313], [5.088, 9.798, 13.742], [0.571, 2.783, 16.677], [5.438, 5.471, 12.719], [0.844, 1.82, 13.683], [1.303, 8.551, 16.212], [-0.122, 4.462, 14.825], [4.227, 4.332, 17.044], [3.532, 6.259, 16.789], [3.417, 3.661, 14.892]]}, "run_times": ["melt and quench of 2 cells with the learned potential PET-MAD, 64 runs (156 atoms): 1,876 to 5,556 s each on 4 vCPUs (AMD EPYC, Intel Xeon).", "r²SCAN relaxation, 128 runs (156 atoms): 100 to 693 s each on 16 vCPUs (AMD EPYC, Intel Xeon).", "HSE06 single point, 4 runs (156 atoms): 367 to 879 s each on 16 vCPUs (AMD EPYC, Intel Xeon)."]}